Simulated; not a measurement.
{"formula": "Mn5Ge3", "space_group": "P6_3/mcm", "property": "magnetic ground state among collinear orders", "method": {"name": "r²SCAN", "program": "dft", "known_error": "On metals of V to Ni other than oxides and halides in our tests, it told rightly whether a magnet has a net moment or is an antiferromagnet in 82 of 96, made strong magnets' net moments 14% too large on average, and gave moments to 13 of 22 that have no magnetic order."}, "notes": ["The moments are spins alone, and a site's is that within a sphere whose radius is about 0.4 of its atom's shortest bond.", "A label such as Mn1 counts that element's sites, in the structure's order.", "Moments that are too large can reverse the polarisation's sign, as they do in iron.", "In our tests r²SCAN made most magnetic metals' net moments too large, a few by over half. A weak moment can be several times too large, and even a large one may not be real.", "r²SCAN's large moments on Mn made several metals' volumes over 5% too large in our tests."], "caution": "Some of these results are doubtful; see the notes after them.", "values": {"magnetic_order": "ferromagnetic", "kind_of_order_is_decided_in_this_method": true, "net_moment_μB_per_formula_unit": 15.35, "magnetisation_T": 1.6, "site_moments_μB": {"Mn1": 2.75, "Mn2": 3.45, "Ge": -0.18}, "spin_polarisation_at_fermi_level_percent": -8, "list_of_orders": [{"order": "parallel spins", "energy_meV_per_magnetic_atom": 0}, {"order": "spins opposed in none of the Mn1–Mn1 pairs at 2.50 Å, none of the Mn2–Mn2 pairs at 3.01 Å, none at 3.04 Å and 1/3 of the Mn1–Mn2 pairs at 3.05 Å", "energy_meV_per_magnetic_atom": 19.2}, {"order": "spins opposed in half of the Mn1–Mn1 pairs at 2.50 Å, none of the Mn2–Mn2 pairs at 3.01 Å, half at 3.04 Å and 1/4 of the Mn1–Mn2 pairs at 3.05 Å", "energy_meV_per_magnetic_atom": 79}, {"order": "spins opposed in all of the Mn1–Mn1 pairs at 2.50 Å, 2/3 of the Mn2–Mn2 pairs at 3.01 Å, 1/3 at 3.04 Å and half of the Mn1–Mn2 pairs at 3.05 Å", "energy_meV_per_magnetic_atom": 135}]}, "measured": ["The measured magnetic order is ferromagnetic, at 2 K, by magnetisation measurements, on a single crystal (Lin et al., arXiv:2203.12778, 2022).", "The measured net moment is 13 μB per formula unit, on a bulk sample (quoted by Sürgers et al., arXiv:1406.1442, 2014).", "The measured ordered moment of its Mn atoms is about 3.32 μB, the larger of two Mn sites, at 5 K, by neutron diffraction, on a powder (Li et al., arXiv:2408.00363, 2024).", "A real order can be non-collinear, or repeat over a longer distance than any of the few arrangements that are calculated.", "A measured moment includes the orbital part, which a calculation without spin–orbit coupling leaves out.", "An ordered moment that is measured by neutrons includes the orbital part, and in an antiferromagnet is lowered by zero-point fluctuations of the spins, while a calculated one is the spin within a sphere.", "Measured: net moment 1.62 μB/atom (on a bulk sample).", "Measured: saturation magnetisation 1.24 T.", "Measured: saturation moment per atom 1.56 μB (Mn5Si3 type).", "Measured: saturation moment per atom 1.56 μB (D8_8, 0 K)."], "structure": {"cell": {"a": 7.19, "c": 5.002}, "sites": [["Mn", "4d", "1/3", "2/3", 0], ["Mn", "6g", 0.2414, 0, 0.25], ["Ge", "6g", 0.6052, 0, 0.25]], "relaxed_in": "r²SCAN", "starting_structure": "a calculated one from the Materials Project"}, "ground_state": {"method": "r²SCAN", "program": "dft", "energy_above_hull_meV_per_atom": 0}, "notes_on_the_results": {"notes": ["By their coarse meshes of k-points, the list's energies can be several meV off.", "The polarisation is averaged over about 0.1 eV, and is negative since it favours the minority spin.", "This is the lowest state found from ten collinear starts. The list's distances and energies, per Mn, are from rougher runs with fewer k-points, on the structure relaxed from parallel spins. With the two compared states relaxed and with the full k-points, the best other state lies 13.9 meV per Mn higher. The list leaves out further states, from +80 up."]}}